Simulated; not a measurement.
{"material": "GaN with Ca on 8.33% of the cation sites and Hf on 8.33% of the cation sites, as a (0001) film at 0% biaxial strain", "series": ["GaN with 4 X on cation sites and 4 Hf on cation sites, in a cell of 48 formula units, as a film at 0% strain: the element X changes", "GaN with 4 Ca on cation sites and 4 X on cation sites, in a cell of 48 formula units, as a film at 0% strain: the element X changes", "GaN with n Ca on cation sites and n Hf on cation sites, in a cell of 48 formula units, as a film at 0% strain: the number n changes", "GaN with 4 Ca on cation sites and 4 Hf on cation sites, in a cell of 48 formula units, as a film: the strain changes"], "method": "Plane-wave PAW DFT in our DFT code, with static nuclei, in a neutral periodic cell of 48 formula units, Ga40Ca4Hf4N48. Structures were searched with the learned potential PET-MAD, which also proposed the steps, and relaxed on r²SCAN+rVV10's forces at the k-point (¼, ¼, ¼). Values in r²SCAN, PBEsol and LDA are each relaxed again in that functional, on its own lattice, and HSE06's are single points on the r²SCAN+rVV10 structures. Energies, gaps and charges are taken on four k-points that include Γ, after a search for lower electronic states, which also tries spin in the main method, and in the others if the gap is narrow. A gap is between the last filled and the first empty level there, a defect's included. The smooth cutoff is centred at 570 eV, or 510 eV in HSE06. The film is a bulk cell with no surfaces, whose plane is held at this strain from the same composition's stress-free wurtzite phase (positive is tensile). Its height is free. The cations are in one fixed quasi-random arrangement. Coordinations are Hoppe's effective ones, with their weighted bond lengths. The layered structure is the wurtzite's own cell, relaxed with each column's mean buckling held at zero, so it needn't be a minimum. Two cells' levels are lined up by the mean electrostatic potential at their N atoms. There is no vibrational, surface or interface energy.", "known_errors": ["The checks against measurements give mean differences, for r²SCAN+rVV10 unless another method is named. Our marks were set beforehand. A value's is in brackets, and changes between compositions or stresses have to be within 50% of their size, with 80% going the right way.", "The lattice constant a, against AlScN and GaScN films: 0.8% off on 13 values (mark 1%); the changes are 31% off; 9 of 9 go the right way. This met our marks.", "The ratio c/a, against AlScN, AlBN, GaScN and ZnMgO films: 0.9% off on 20 values (mark 1.5%); the changes are 33% off; 12 of 12 go the right way. This met our marks.", "The HSE06 gap, against AlScN, AlBN, AlYN and ZnMgO films: 12% off on 13 values (mark 10%); the changes are 39% off; 7 of 8 go the right way. This missed our marks.", "The dopant's share past which rock salt is lower than wurtzite, against where it first appears in films: 33% off on 4 values (mark 25%). This missed our marks. It's 49% against 35 to 40% in AlScN, 37% against 58% in ZnMgO, and 19% against 30% in AlCrN.", "Other dopants weren't checked, nor the effects of vacancies or strain.", "VASP's r²SCAN+rVV10 differs by 1% on 7 energies (of 339 meV per formula unit on average).", "In undoped crystals, on 33 energies (of 350 meV per formula unit on average), the differences from the RPA are 3% for r²SCAN+rVV10, 5% for r²SCAN, 9% for PBEsol, 6% for LDA and 4% for HSE06.", "A doped cell's stress-free phases are searched twice, the second time harder. So a lower form may remain.", "Another quasi-random arrangement of the dopants changed 36 energies between phases by 5% on average, and 27 meV per formula unit at most."], "energy_over_the_wurtzite_phase_meV_per_formula_unit": {"layered hexagonal (held flat)": {"r²SCAN+rVV10": 440.1, "r²SCAN": 437.2, "PBEsol": 415.1, "LDA": 433.0, "HSE06": 446.6, "methods_agree_on_the_sign": "yes"}}, "lowest_of_these": {"r²SCAN+rVV10": "wurtzite", "r²SCAN": "wurtzite", "PBEsol": "wurtzite", "LDA": "wurtzite", "HSE06": "wurtzite"}, "changes": {"from": "GaN with Ca on 8.33% of the cation sites and Hf on 8.33% of the cation sites, stress-free", "the layered hexagonal (held flat) phase's energy over the wurtzite phase's, in meV per formula unit": {"r²SCAN+rVV10": 99.0, "r²SCAN": 87.5, "PBEsol": 97.1, "LDA": 106.0, "HSE06": 99.6, "methods_agree_on_the_sign": "yes"}, "the wurtzite phase's gap, in eV": {"r²SCAN+rVV10": 0.0, "r²SCAN": 0.0, "PBEsol": 0.0, "LDA": 0.0, "HSE06": 0.0, "methods_agree_on_the_sign": "too close to tell"}, "the wurtzite phase's last filled and first empty levels, in eV": {"HSE06": [0.0, 0.0]}}, "phases": {"wurtzite": {"search": "PET-MAD relaxed 17 starts, of which 17 kept this phase, and r²SCAN+rVV10 refined 1.", "r²SCAN+rVV10": {"a_A": 3.262, "c_A": 5.223, "c_over_a": 1.601, "mean_u": 0.3818, "least_and_most_buckling_of_a_column_A": [0.33, 0.71], "volume_per_cation_site_A3": 24.07, "by_element": {"Ga": {"coordination": 3.9, "bond_A": 1.953, "bader_charge_e": 1.65}, "Ca": {"coordination": 4.0, "bond_A": 2.264, "bader_charge_e": 1.46}, "Hf": {"coordination": 4.1, "bond_A": 2.057, "bader_charge_e": 2.35}, "N": {"coordination": 3.8, "bond_A": 1.968, "bader_charge_e": -1.69}}, "mean_stress_in_the_plane_GPa": 0.0}, "r²SCAN": {"a_A": 3.27, "c_A": 5.236}, "PBEsol": {"a_A": 3.266, "c_A": 5.23}, "LDA": {"a_A": 3.235, "c_A": 5.183}, "gap_eV": {"r²SCAN+rVV10": 2.06, "r²SCAN": 2.06, "PBEsol": 1.61, "LDA": 1.81, "HSE06": 2.94}}, "layered hexagonal (held flat)": {"r²SCAN+rVV10": {"a_A": 3.262, "c_A": 4.998, "c_over_a": 1.532, "mean_u": 0.5, "least_and_most_buckling_of_a_column_A": [0.0, 0.0], "volume_per_cation_site_A3": 23.03, "by_element": {"Ga": {"coordination": 3.1, "bond_A": 1.865, "bader_charge_e": 1.68}, "Ca": {"coordination": 4.1, "bond_A": 2.194, "bader_charge_e": 1.4}, "Hf": {"coordination": 4.2, "bond_A": 2.043, "bader_charge_e": 2.37}, "N": {"coordination": 3.0, "bond_A": 1.886, "bader_charge_e": -1.71}}, "mean_stress_in_the_plane_GPa": -17.5}, "r²SCAN": {"a_A": 3.27, "c_A": 5.055}, "PBEsol": {"a_A": 3.266, "c_A": 4.999}, "LDA": {"a_A": 3.235, "c_A": 4.94}, "gap_eV": {"r²SCAN+rVV10": 1.92, "r²SCAN": 1.89, "PBEsol": 1.47, "LDA": 1.7, "HSE06": 2.71}, "last_filled_and_first_empty_levels'_shifts_from_the_wurtzite_phase_eV": {"HSE06": [0.41, 0.19]}}}, "r²SCAN+rVV10_structure_of_the_wurtzite_phase": {"cell_A": [[9.787, 0.0, 0.0], [0.0, 11.301, 0.0], [0.0, 0.0, 10.447]], "fractional_positions": {"Ga": "0.9997 0.9995 0.9993; 0.1646 0.2463 0.9964; 0.0009 0.1627 0.2503; 0.1604 0.4064 0.2514; 0.9978 0.9990 0.5021; 0.1619 0.2502 0.5021; 0.9977 0.1663 0.7491; 0.1640 0.4111 0.7480; 0.0061 0.5018 0.9952; 0.1569 0.7559 0.0032; 0.9999 0.6707 0.2564; 0.1594 0.9238 0.2522; 0.9955 0.5010 0.5078; 0.1578 0.7561 0.5024; 0.9993 0.6680 0.7481; 0.1605 0.9186 0.7530; 0.3300 0.9972 0.9991; 0.5002 0.2535 0.0021; 0.3311 0.1715 0.2460; 0.5034 0.4042 0.2535; 0.5027 0.2450 0.4978; 0.3321 0.1578 0.7523; 0.3291 0.4912 0.0132; 0.5009 0.7509 0.9995; 0.5054 0.9280 0.2559; 0.5068 0.7545 0.5040; 0.4968 0.9154 0.7492; 0.8327 0.2517 0.9930; 0.6680 0.1604 0.2542; 0.6717 0.9972 0.5057; 0.8346 0.2463 0.5034; 0.6665 0.1661 0.7447; 0.8375 0.4183 0.7528; 0.6641 0.5001 0.9951; 0.8415 0.7502 0.9952; 0.8356 0.9233 0.2555; 0.6762 0.5009 0.5084; 0.8375 0.7529 0.5059; 0.6743 0.6715 0.7486; 0.8405 0.9151 0.7494", "Ca": "0.3334 0.0085 0.4948; 0.5026 0.4051 0.7479; 0.3302 0.6686 0.7662; 0.6659 0.0035 0.9850", "Hf": "0.3277 0.6713 0.2266; 0.3293 0.4964 0.4831; 0.8381 0.4134 0.2455; 0.6712 0.6725 0.2493", "N": "0.9973 0.0032 0.1874; 0.1608 0.2477 0.1840; 0.9988 0.1652 0.4385; 0.1461 0.4132 0.4360; 0.9987 0.0048 0.6887; 0.1644 0.2456 0.6908; 0.9974 0.1664 0.9378; 0.1677 0.4137 0.9403; 0.0089 0.5059 0.1860; 0.1511 0.7600 0.1913; 0.9963 0.6626 0.4414; 0.1446 0.9102 0.4318; 0.0015 0.4991 0.6939; 0.1468 0.7607 0.6846; 0.0039 0.6636 0.9380; 0.1634 0.9175 0.9443; 0.3321 0.0021 0.1944; 0.5050 0.2443 0.1904; 0.3299 0.2010 0.4251; 0.5182 0.4148 0.4424; 0.3271 0.9943 0.7088; 0.4962 0.2187 0.6761; 0.3339 0.1671 0.9436; 0.4949 0.4215 0.9652; 0.3316 0.4863 0.2121; 0.5047 0.7630 0.1903; 0.3326 0.6768 0.4324; 0.5222 0.9088 0.4364; 0.3124 0.4904 0.6687; 0.5192 0.7556 0.6849; 0.3275 0.6617 0.9969; 0.4762 0.9020 0.9335; 0.6714 0.0005 0.2017; 0.8339 0.2425 0.1858; 0.6712 0.1646 0.4413; 0.8356 0.4141 0.4409; 0.6721 0.9978 0.6975; 0.8344 0.2531 0.6892; 0.6646 0.1968 0.9261; 0.8370 0.4215 0.9460; 0.6627 0.4985 0.1898; 0.8427 0.7559 0.1876; 0.6734 0.6645 0.4426; 0.8353 0.9155 0.4434; 0.6891 0.5109 0.6893; 0.8376 0.7513 0.6905; 0.6686 0.6675 0.9448; 0.8562 0.9051 0.9318"}}, "run_times": ["one phase's search with PET-MAD, and its r²SCAN+rVV10 relaxations in our DFT code, 2 runs (96 atoms): 164 to 290 s each on 8 vCPUs (AMD EPYC).", "one phase's r²SCAN+rVV10 relaxations in our DFT code as a clamped film, with starts and steps from PET-MAD (96 atoms): 164 s on 8 vCPUs (AMD EPYC).", "one route's r²SCAN+rVV10 relaxations and elastic bands in our DFT code, with starts and steps from PET-MAD (96 atoms): 789 s on 8 vCPUs (AMD EPYC 9755).", "r²SCAN+rVV10 single points in our DFT code, with a search for lower electronic states and Bader charges (96 atoms): 925 s on 8 vCPUs (AMD EPYC 9755).", "the phases, bands and saddle relaxed again in r²SCAN, in our DFT code, with steps from PET-MAD (96 atoms): 923 s on 8 vCPUs (AMD EPYC 9755).", "r²SCAN single points in our DFT code, with a search for lower electronic states (96 atoms): 353 s on 8 vCPUs (AMD EPYC 9755).", "the phases, bands and saddle relaxed again in PBEsol, in our DFT code, with steps from PET-MAD (96 atoms): 456 s on 8 vCPUs (AMD EPYC 9755).", "PBEsol single points in our DFT code, with a search for lower electronic states (96 atoms): 83 s on 8 vCPUs (AMD EPYC 9755).", "the phases, bands and saddle relaxed again in LDA, in our DFT code, with steps from PET-MAD (96 atoms): 754 s on 8 vCPUs (AMD EPYC 9755).", "LDA single points in our DFT code, with a search for lower electronic states (96 atoms): 70 s on 8 vCPUs (AMD EPYC 9755).", "HSE06 single points in our DFT code, with a search for lower electronic states (96 atoms): 41 s on one H100."]}